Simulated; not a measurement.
{"formula": "CoAsS", "space_group": "Pmn2_1", "property": "lattice thermal conductivity", "of": {"temperature_K": 300}, "method": {"name": "the phonons' Boltzmann equation with three-phonon, four-phonon and isotope scattering but none by electrons, and wave-like tunnelling between branches, on forces from r²SCAN", "program": "The DFT code, phono3py 4.13 and FourPhonon 1.3, with our own scripts for the force constants", "known_error": "In our test of r²SCAN near 300 K on 44 crystals that are bonded in three dimensions, it lay typically 13% above single crystals' measured values and 50% above polycrystals', and one in ten was off by a factor of 2. None of those was a metal or a magnet, or held hydrogen."}, "notes": ["The crystal is taken as perfectly ordered, and any mixing of its elements on one kind of site, as in a solid solution, would usually lower the conductivity, and greatly if their masses differ widely.", "The conductivity is a mean over directions, for the perfect lattice as it is at 0 K, whether or not that survives to this temperature.", "The force constants were fitted to the forces in 244 randomly displaced supercells, without the long-range forces of Born charges, for which the crystal's gap in r²SCAN is too narrow.", "The strongest bonds set the cubic forces' share, which says little of a loosely held atom.", "The carriers' medians are weighted by the heat that each mode carries, and that of the free path needn't be the product of the other two. These medians follow whichever modes still carry the heat, so more scattering can raise them.", "Branches are counted from the lowest at each wavevector.", "The phonons' mesh has 2,431 wavevectors, and a listed mode's share of the heat is that of all its equivalent wavevectors together. The modes nearest Γ also stand for the longer waves that the mesh misses, so their shares, and those of the lowest frequencies, depend on the mesh.", "The grains' walls are taken to scatter every phonon. The values by axis within one grain have the bulk crystal's tunnelling.", "As calculated, the crystal has no gap, or one of under 0.1 eV. Heat that electrons carry, which is most of a good metal's, is left out, and so is their scattering of phonons.", "The heat capacity and the diffusivity too are the vibrations' alone.", "Wavevectors q are in the reciprocal axes of the conventional cell."], "caution": "The crystal's structure or ground state is in some doubt; see the notes after the results.", "structure": {"cell": {"a": 3.467, "b": 4.585, "c": 5.546}, "sites": [["Co", "2a", 0, 0.2388, 0], ["As", "2a", 0, 0.4585, 0.3758], ["S", "2a", 0, 0.0512, 0.6258]], "relaxed_in": "r²SCAN", "starting_structure": "a measured one from the Crystallography Open Database"}, "values": {"conductivity_W_per_m_K": 39, "conductivity_by_axis_W_per_m_K": {"a": 44, "b": 35, "c": 40}, "isotopically_pure_conductivity_W_per_m_K": 40, "conductivity_in_100_nm_grains_W_per_m_K": 20, "conductivity_by_axis_within_one_100_nm_grain_W_per_m_K": {"a": 23, "b": 16, "c": 21}, "frequency_below_which_heat_is_carried_in_100_nm_grains_cm-1": {"50%": 136, "90%": 257}, "percent_of_heat_by_the_lowest_three_branches_in_100_nm_grains": 68, "lattice_thermal_diffusivity_mm2_per_s": 16, "isochoric_heat_capacity_MJ_per_m3_K": 2.45, "heat_carriers": {"median_free_path_nm": 98, "median_speed_km_per_s": 3.5, "median_lifetime_ps": 25, "percent_of_heat_capacity_that_carries_half_the_heat": 2.8}, "frequency_below_which_heat_is_carried_cm-1": {"50%": 110, "90%": 215}, "percent_of_heat_by_frequency_cm-1": {"0 to 50": 14, "50 to 100": 29, "100 to 150": 32, "150 to 200": 12, "200 to 250": 5, "250 to 300": 5, "over 300": 2}, "percent_of_heat_by_branch": {"1": 34, "2": 22, "3": 25, "4": 5, "5": 3, "6": 3, "7 to 18": 9}, "modes_that_carry_the_most_heat": [{"branch": 3, "at": "q = (0, 1/13, 0)", "equivalent_wavevectors": 2, "frequency_cm-1": 36, "speed_km_per_s": 6.5, "lifetime_ps": 250, "percent_of_heat": 1.9}, {"branch": 1, "at": "q = (1/17, 1/13, 0)", "equivalent_wavevectors": 4, "frequency_cm-1": 28, "speed_km_per_s": 3.5, "lifetime_ps": 460, "percent_of_heat": 1.9}, {"branch": 3, "at": "q = (1/17, 0, 0)", "equivalent_wavevectors": 2, "frequency_cm-1": 36, "speed_km_per_s": 6.3, "lifetime_ps": 190, "percent_of_heat": 1.4}, {"branch": 3, "at": "q = (1/17, 0, 1/11)", "equivalent_wavevectors": 4, "frequency_cm-1": 50, "speed_km_per_s": 6.4, "lifetime_ps": 99, "percent_of_heat": 1.3}, {"branch": 1, "at": "q = (1/17, 1/13, 1/11)", "equivalent_wavevectors": 8, "frequency_cm-1": 35, "speed_km_per_s": 3.8, "lifetime_ps": 160, "percent_of_heat": 1.3}, {"branch": 3, "at": "q = (0, 1/13, 1/11)", "equivalent_wavevectors": 4, "frequency_cm-1": 55, "speed_km_per_s": 6.9, "lifetime_ps": 73, "percent_of_heat": 1.1}, {"branch": 3, "at": "q = (1/17, 1/13, 1/11)", "equivalent_wavevectors": 8, "frequency_cm-1": 66, "speed_km_per_s": 6.5, "lifetime_ps": 39, "percent_of_heat": 1.0}, {"branch": 1, "at": "q = (0, 0, 1/11)", "equivalent_wavevectors": 2, "frequency_cm-1": 20, "speed_km_per_s": 3.6, "lifetime_ps": 320, "percent_of_heat": 0.8}], "heat_capacity_weighted_anharmonic_linewidth_percent_of_frequency": 0.22, "cubic_forces_at_classical_thermal_displacements_percent_of_harmonic": 11, "four_phonon_percent_of_heat_carrying_phonons_scattering": 4, "tunnelling_percent_of_conductivity": 0}, "ground_state": {"method": "r²SCAN", "program": "dft", "energy_above_hull_meV_per_atom": 0, "magnetic_order": "none"}, "notes_on_the_results": {"notes": ["The conductivity would be 5% higher without four-phonon scattering, and 3% lower in the relaxation-time approximation.", "Our own correction for the longest sound waves, which phono3py's mesh samples poorly, gives 6% of the conductivity.", "By the fitted force constants, the lowest optical mode at Γ is 161 cm⁻¹, moving the atoms mostly along a, with 61% of its kinetic energy on As and 36% on Co; and the lowest mode of the waves that double the cell, at q = (0, 0, 1/2), is 105 cm⁻¹, moving the atoms mostly along a, with 51% of its kinetic energy on As, 36% on Co and 13% on S.", "A separate calculation of its harmonic spectrum, by frozen waves, found no imaginary mode at its own wavevectors.", "The remaining notes are on the crystal's structure and ground state.", "The crystal's relaxation began in space group P2_1 with 6 atoms in the primitive cell, and ended within 0.03 Å of the higher symmetry of space group Pmn2_1.", "In r²SCAN, a gap as narrow as this crystal's is often half the real one, or less."]}, "run_times": {"this_property": ["Drawing of randomly displaced supercells: 1 s on 4 vCPUs (AMD EPYC).", "r²SCAN single point, 224 runs: from 9 s (24 atoms, 42 k-points) to 59 s (30 atoms, 112 k-points) on 16 vCPUs, summing to 76 min.", "r²SCAN single point, 24 runs (18 atoms, 60 k-points): 21 to 49 s each on 4 vCPUs, summing to 13 min.", "phono3py and FourPhonon, phonon Boltzmann transport with three-phonon scattering and randomly sampled four-phonon processes, after a fit of force constants to given forces (6 atoms, 2,431 three-phonon q-points): 5.9 min on 16 vCPUs (AMD EPYC).", "Together these used 23 vCPU-hours."]}}